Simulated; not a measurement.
{"formula": "Ta2MnNi9", "space_group": "P4/mmm", "property": "Bader charges", "method": {"name": "r²SCAN, with Bader's analysis of the density", "program": "our DFT code", "known_error": "In our tests on over 100 crystals, our DFT code's and VASP's mean charges of an element differed by 0.01 e in the median, and by about 0.3 e at most, in perchlorates, where our DFT code's match a calculation with all the electrons."}, "notes": ["Sites are numbered by element in the order of the structure's list, and are given only where an element's atoms differ by 0.05 e or more.", "A Bader charge is not an oxidation state: in a salt it's usually smaller, and in an alloy it also counts how the atoms share the space.", "Our own script averages the atoms' charges, and gives any maximum of the density on a bond between two like atoms of a non-metal or metalloid to those atoms.", "Electrons between the atoms, as in an electride, count as an atom's unless the density has a maximum there.", "The values leave out spin–orbit coupling.", "The remaining notes are on the crystal's structure and ground state.", "r²SCAN can give a metal moments that are too large, or that the real one lacks, and can choose the wrong order."], "caution": "The crystal's structure or ground state is in some doubt; see the notes after the results.", "values": {"mean_charges_e": {"Ta": 1.36, "Mn": 0.72, "Ni": -0.38}, "charges_of_unlike_sites_e": {"Ni1": -0.25, "Ni2": -0.42, "Ni3": -0.44, "Ni4": -0.37}, "mean_basin_volumes_Å3": {"Ta": 12.3, "Mn": 10.4, "Ni": 11.8}}, "structure": {"cell": {"a": 3.62, "c": 10.792}, "sites": [["Ta", "2g", 0, 0, 0.3259], ["Mn", "1a", 0, 0, 0], ["Ni", "1c", 0.5, 0.5, 0], ["Ni", "2e", 0, 0.5, 0.5], ["Ni", "2h", 0.5, 0.5, 0.3353], ["Ni", "4i", 0, 0.5, 0.166]], "relaxed_in": "r²SCAN", "starting_structure": "a calculated one from the Alexandria database"}, "ground_state": {"method": "r²SCAN", "program": "our DFT code", "energy_above_hull_meV_per_atom": 26, "magnetic_order": "antiferromagnetic", "kind_of_order_is_decided_in_this_method": false}, "notes_on_the_results": {"notes": ["The remaining notes are on the crystal's structure and ground state.", "The magnetic order is undecided, since the lowest states are too close to rank with confidence."]}, "run_times": {"this_property": ["Our DFT code, r²SCAN single point with Bader charges (24 atoms, 392 k-points, spin-polarised): 77 s on 16 vCPUs (AMD EPYC)."]}}